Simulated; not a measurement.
{"formula": "C18H16", "space_group": "P2_1/c", "property": "relaxed structure and formation energy", "method": {"name": "r²SCAN+rVV10", "program": "dft", "known_error": "On molecular and organic crystals with hydrogen in our tests, none with a Hubbard U, it put 14 formation energies 0.1 eV per atom below their measured enthalpies, and made volumes 5% too small, on average. Its competing phases and elements may have used any of our builds. Put on one zero, their energies agreed within 0.13 meV per atom in nine of ten, but about one magnetic run in fifty ended in another state."}, "notes": ["A learned potential took the relaxation's first steps, and DFT finished it. No distortion of lower symmetry was looked for, except any that an order of spins or orbitals brings, so the crystal may be unstable against one.", "The hull is built from a list of measured and predicted phases of these elements, in the same method. Most of those were relaxed by a learned potential and then loosely by DFT, which in a few left the potential's cell as it was.", "The formation energy leaves out zero-point energy, which matters with so much hydrogen.", "The cohesive energy is relative to free atoms, and not to free molecules.", "An organic compound can lie far above the hull and still keep, since its bonds change only over high barriers.", "The groups are judged by their atoms' distances, and leave out bonds to metals.", "A label such as C1 counts that element's sites, in the structure's order.", "The formation energy is relative to graphite and H₂ molecules.", "Our list of phases has no other structure of this formula, so none was compared."], "caution": "Some of these results are doubtful; see the notes after them.", "values": {"formation_energy_eV_per_atom": 0.014, "energy_above_hull_meV_per_atom": 165, "cohesive_energy_eV_per_atom": 5.17, "band_gap_eV": 1.79, "gap_is_direct": false, "least_direct_gap_eV": 1.82, "density_g_per_cm3": 1.25, "volume_Å3_per_atom": 9.11, "magnetic_order": "none", "covalent_groups_of_non_metals_per_formula_unit": {"C18H16": 1}, "dimensions_of_bonding": 0, "is_polar": false, "nearest_neighbours_Å": {"C–H": 1.08, "C–C": 1.36}, "neighbours": {"C1, C2, C3, C5, C6, C7, C8 and C9": "1 H at 1.08 to 1.09 Å and 2 C at 1.36 to 1.45 Å (C–C–C 120 to 127°)", "C4": "3 C (2 at 1.41 and 1 at 1.45 Å)", "H1, H2, H3, H4, H5, H6, H7 and H8": "1 C at 1.08 to 1.09 Å"}, "lowest_mixture_of_other_formulas": [{"formula": "CH4", "space_group": "I-43m", "share_of_atoms": 0.588, "formation_energy_eV_per_atom": -0.258, "structure_is_from": "the Materials Project"}, {"formula": "C", "share_of_atoms": 0.412}], "energy_above_that_mixture_meV_per_atom": 165}, "measured": ["Measured at 90 K: a = 14.401 Å, b = 7.221 Å, c = 6.242 Å and β = 96.34° (Harada et al., CrystEngComm, 2008; COD 7202379). The relaxed volume is 4.0% smaller. In the measured cell, the relaxed fractional coordinates put every atom but H within 0.06 Å of its measured place, and every H within 0.19 Å. A measured place of H is often rough, above all where it was found with X-rays, which hardly see H and put it too near the atom that it is bonded to.", "Measured: volume 9.49 Å³/atom (90 K, diffraction).", "Measured: volume 9.27 Å³/atom (291 K, diffraction).", "Measured: volume 9.89 Å³/atom (300 K, diffraction)."], "structure": {"cell": {"a": 14.135, "b": 7.121, "c": 6.183, "beta": 95.5}, "sites": [["C", "4e", 0.0138, 0.0214, 0.1056], ["C", "4e", 0.104, 0.5276, 0.7138], ["C", "4e", 0.132, 0.0231, 0.4216], ["C", "4e", 0.2258, -0.0003, 0.5347], ["C", "4e", 0.2451, 0.0794, 0.7423], ["C", "4e", 0.3009, 0.5892, 0.9411], ["C", "4e", 0.3362, 0.0791, 0.8485], ["C", "4e", 0.3915, 0.5908, 0.0482], ["C", "4e", 0.4101, 0.504, 0.2499], ["H", "4e", 0.0345, 0.6018, 0.3029], ["H", "4e", 0.0815, 0.1008, 0.5097], ["H", "4e", 0.1523, 0.604, 0.6187], ["H", "4e", 0.1876, 0.1469, 0.817], ["H", "4e", 0.2888, 0.6554, 0.783], ["H", "4e", 0.3491, 0.1451, 1.0068], ["H", "4e", 0.4486, 0.6589, 0.9733], ["H", "4e", 0.4821, 0.5027, 0.3283]], "relaxed_in": "r²SCAN+rVV10", "before_relaxation": {"source": "a measured one from the Crystallography Open Database", "space_group": "P2_1/c", "cell": {"a": 14.401, "b": 7.221, "c": 6.242, "beta": 96.34}, "sites": [["C", "4e", 0.0141, 0.0205, 0.1038], ["C", "4e", 0.1047, 0.5255, 0.7121], ["C", "4e", 0.133, 0.0236, 0.4167], ["C", "4e", 0.2268, 0.0009, 0.5305], ["C", "4e", 0.2469, 0.0809, 0.7352], ["C", "4e", 0.2996, 0.5878, 0.9395], ["C", "4e", 0.3368, 0.0794, 0.8411], ["C", "4e", 0.389, 0.5899, 0.0459], ["C", "4e", 0.4085, 0.504, 0.2455], ["H", "4e", 0.0291, 0.591, 0.31], ["H", "4e", 0.0888, 0.088, 0.496], ["H", "4e", 0.1487, 0.588, 0.628], ["H", "4e", 0.1964, 0.14, 0.8], ["H", "4e", 0.2884, 0.647, 0.797], ["H", "4e", 0.3497, 0.14, 0.984], ["H", "4e", 0.4387, 0.649, 0.979], ["H", "4e", 0.4726, 0.503, 0.318]]}}, "notes_on_the_results": {"notes": ["The strongest bonds, judged by their lengths, form separate C₁₈H₁₆ groups, and the shortest contact between those is H–H at 2.13 Å. Between atoms other than H it is C–C at 3.43 Å.", "No moments survive from a start with parallel spins.", "The band gap is indirect, from the zone-boundary point k = (0.5, 0, 0) to a point near k = (0.4, 0, −0.3). The least direct gap lies at a point near k = (0.1, 0, 0.24). Here k is in the reciprocal axes of the conventional cell.", "In our tests on crystals of molecules, so narrow a gap in r²SCAN+rVV10 was typically 25 to 40% narrower than HSE06's, which may itself be too narrow."]}, "run_times": {"relaxation_and_ground_state": ["The learned potential PET-MAD, first guess at the structure, which DFT may not use (68 atoms): 44 s on 4 vCPUs (AMD EPYC).", "r²SCAN+rVV10 single point (68 atoms, 18 k-points, spin-polarised): 8 s on 16 vCPUs (AMD EPYC).", "r²SCAN+rVV10 relaxation, 2 runs (68 atoms): 10 s (72 k-points, 2 steps) and 12 s (18 k-points, 12 steps) on 16 vCPUs (AMD EPYC).", "r²SCAN+rVV10 single point with band energies, 3 runs (68 atoms, 18 k-points): from 6 s (bands at 20 k-points) to 39 s (bands at 56 k-points) on 16 vCPUs, summing to 63 s.", "Together these used 28 vCPU-minutes."]}}